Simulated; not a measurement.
{"formula": "Ho2HfS5", "space_group": "Pnma", "property": "relaxed structure and formation energy", "method": {"name": "r²SCAN", "program": "our DFT code", "known_error": "On compounds of trivalent lanthanides with 4f in the core in our tests, it missed measured volumes by 1.5% and five formation enthalpies by 0.1 eV per atom on average. Its competing phases and elements may have used any of our builds. Put on one zero, their energies agreed within 0.13 meV per atom in nine of ten, but about one magnetic run in fifty ended in another state."}, "notes": ["A learned potential took the relaxation's first steps, and DFT finished it. No distortion of lower symmetry was looked for, except any that an order of spins or orbitals brings, so the crystal may be unstable against one.", "The values with spin–orbit coupling rest on a further run, with no atom moved. All the others leave it out.", "The hull is built from a list of measured and predicted phases of these elements, in the same method. Most of those were relaxed by a learned potential and then loosely by DFT, which in a few left the potential's cell as it was.", "A label such as S1 counts that element's sites, in the structure's order.", "Our list of phases has no other structure of this formula, so none was compared.", "Ho is calculated as trivalent, with its 4f electrons held in the core, so their moment and levels are left out. Its PAW file is pslibrary's, regenerated with an added f projector that was set by agreement with VASP.", "Holding 4f in the core leaves false steps in formation energy from one lanthanide to the next. The energy above the hull mostly cancels these steps. A frozen 4f shell overstates the lanthanides' contraction. In our r²SCAN tests against measured cells, insulators' volumes were typically 2% too large with Pr or Nd and 1 to 2% too small with Dy to Tm, against 0.5% too large with Y, La or Lu.", "The gap in r²SCAN is typically 20 to 30% too narrow, by our tests.", "Its values with spin–orbit coupling are our DFT code's without it, plus the changes that VASP finds in r²SCAN, since our DFT code can't add it with our PAW files that hold 4f electrons in the core."], "values": {"formation_energy_eV_per_atom": -2.169, "energy_above_hull_meV_per_atom": 15, "band_gap_eV": 1.55, "gap_is_direct": true, "least_direct_gap_eV": 1.55, "density_g_per_cm3": 6.95, "volume_Å3_per_atom": 19.97, "magnetic_order_without_4f_moments": "none", "formation_energy_with_spin_orbit_eV_per_atom": -2.16, "band_gap_with_spin_orbit_eV": 1.51, "least_direct_gap_with_spin_orbit_eV": 1.51, "dimensions_of_bonding": 3, "is_polar": false, "nearest_neighbours_Å": {"Hf–S": 2.5, "Ho–S": 2.79}, "neighbours": {"Ho": "8 S at 2.79 to 2.97 Å", "Hf": "7 S at 2.50 to 2.69 Å", "S1": "1 Hf at 2.59 Å and 4 Ho (2 at 2.79 and 2 at 2.84 Å)", "S2": "1 Hf at 2.69 Å and 4 Ho (2 at 2.84 and 2 at 2.97 Å)", "S3": "1 Hf at 2.69 Å and 4 Ho (2 at 2.84 and 2 at 2.85 Å)", "S4": "2 Hf at 2.50 and 2.63 Å and 2 Ho at 2.79 and 2.81 Å"}, "shortest_distances_of_other_pairs_Å": {"Ho–Ho": 3.8, "Hf–Hf": 4.0}, "lowest_mixture_of_other_formulas": [{"formula": "Ho2S3", "space_group": "Ia-3", "share_of_atoms": 0.625, "formation_energy_eV_per_atom": -2.411, "structure_is_by_analogy": true}, {"formula": "HfS2", "space_group": "P-3m1", "share_of_atoms": 0.375, "formation_energy_eV_per_atom": -1.804, "structure_is_from": "the Materials Project"}], "energy_above_that_mixture_meV_per_atom": 15}, "structure": {"cell": {"a": 11.51, "b": 7.686, "c": 7.224}, "sites": [["Ho", "8d", 0.179, 0.0028, 0.0204], ["Hf", "4c", 0.4949, 0.25, 0.0754], ["S", "4c", 0.2076, 0.25, 0.3092], ["S", "4c", 0.319, 0.25, 0.8311], ["S", "4c", 0.4968, 0.25, 0.448], ["S", "8d", 0.0947, 0.0359, 0.6601]], "relaxed_in": "r²SCAN", "before_relaxation": {"source": "a calculated one from the Materials Project", "space_group": "Pnma", "cell": {"a": 11.489, "b": 7.686, "c": 7.219}, "sites": [["Ho", "8d", 0.179, 0.0028, 0.021], ["Hf", "4c", 0.4947, 0.25, 0.0755], ["S", "4c", 0.2072, 0.25, 0.3103], ["S", "4c", 0.3189, 0.25, 0.8326], ["S", "4c", 0.4968, 0.25, 0.4475], ["S", "8d", 0.094, 0.0359, 0.6605]]}}, "notes_on_the_results": {"notes": ["Through its 8 S, Ho shares faces with 4 Ho, edges with 1 Ho and 4 Hf, and corners with 6 Ho and 2 Hf. Through its 7 S, Hf shares edges with 8 Ho and 2 Hf, and corners with 4 Ho.", "The formation energy is relative to hcp Ho (taken without spin, though weak 5d moments would lower that metal by about 20 meV per atom in r²SCAN with 4f frozen), hcp Hf and orthorhombic S₈.", "The relaxed crystal is itself among the listed phases, one from the Materials Project, and the Materials Project or the COD lists a sample in its space group.", "No moments survive from a start with parallel spins.", "The band gap is direct, at Γ.", "In VASP's r²SCAN, the gap with spin–orbit coupling is 1.53 eV, against 1.58 eV without it."]}, "run_times": {"relaxation_and_ground_state": ["The learned potential PET-OMat, first guess at the structure, which DFT may not use (32 atoms): 7 s on 4 vCPUs (Intel Xeon).", "Our DFT code, r²SCAN single point (32 atoms, 18 k-points, spin-polarised): 51 s on 4 vCPUs (AMD EPYC).", "Our DFT code, r²SCAN single point (32 atoms, 72 k-points): 18 s on 16 vCPUs (AMD EPYC).", "Our DFT code, r²SCAN relaxation (32 atoms, 18 k-points, 6 steps): 19 s on 16 vCPUs (AMD EPYC).", "Our DFT code, r²SCAN single point with band energies (32 atoms, 18 k-points, bands at 54 k-points): 30 s on 16 vCPUs (AMD EPYC).", "Our DFT code, r²SCAN single point with band energies (32 atoms, 18 k-points, bands at 4 k-points): 32 s on 4 vCPUs (AMD EPYC)."]}}